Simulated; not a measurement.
{"formula": "C9H14N3O10S3Tb", "space_group": "P-1", "property": "electric field gradients and quadrupole couplings", "method": {"name": "r²SCAN+rVV10", "program": "our DFT code", "known_error": "In our tests on 74 crystals, 83 quadrupole couplings of various elements lay typically 10% from the measured ones, and within 25% four times in five, though small ones can be far off."}, "notes": ["The gradients are for atoms at rest. Vzz is the tensor's principal value of largest size. A coupling is the size of eQVzz/h, for the isotope's tabulated quadrupole moment Q (Stone, IAEA, INDC(NDS)-0833, 2021). A site's number counts its element's sites in the structure's order.", "Our tests had no ²H, and no ¹⁴N in a molecule. Where water or a CH₃, NH₃ or NH₄ group turns, a measured coupling is an average, and can be far smaller.", "Any hyperfine field from the 4f moments of Tb is left out.", "The remaining notes are on the crystal's structure and ground state.", "Tb is calculated as trivalent, with its 4f electrons held in the core, so their moment and levels are left out. Its PAW file is pslibrary's, regenerated with an added f projector that was set by agreement with VASP.", "Tb's filled 4f level can really lie above the anions' bands, and narrow the gap greatly.", "The gap in r²SCAN+rVV10 is usually too narrow, unless a real 4f level lies inside it."], "caution": "Some of these results are doubtful; see the notes after them.", "values": {"sites": {"N1": {"Vzz_1e21_V_per_m2": -7.95, "asymmetry": 0.28, "Vzz_axis": "at 56° to its shortest bond (to C)", "isotope": "14N", "quadrupole_coupling_size_MHz": 3.93, "highest_NQR_line_MHz": 3.22}, "N2": {"Vzz_1e21_V_per_m2": -7.13, "asymmetry": 0.35, "Vzz_axis": "at 57° to its shortest bond (to C)", "isotope": "14N", "quadrupole_coupling_size_MHz": 3.53, "highest_NQR_line_MHz": 2.96}, "N3": {"Vzz_1e21_V_per_m2": -8.01, "asymmetry": 0.26, "Vzz_axis": "at 57° to its shortest bond (to C)", "isotope": "14N", "quadrupole_coupling_size_MHz": 3.96, "highest_NQR_line_MHz": 3.23}, "H1": {"Vzz_1e21_V_per_m2": 2.71, "asymmetry": 0.06, "isotope": "2H", "quadrupole_coupling_size_MHz": 0.188, "highest_NQR_line_MHz": 0.144}, "H2": {"Vzz_1e21_V_per_m2": 3.94, "asymmetry": 0.09, "isotope": "2H", "quadrupole_coupling_size_MHz": 0.272, "highest_NQR_line_MHz": 0.21}, "H3": {"Vzz_1e21_V_per_m2": 3.46, "asymmetry": 0.11, "isotope": "2H", "quadrupole_coupling_size_MHz": 0.239, "highest_NQR_line_MHz": 0.186}, "H4": {"Vzz_1e21_V_per_m2": 2.65, "asymmetry": 0.07, "isotope": "2H", "quadrupole_coupling_size_MHz": 0.183, "highest_NQR_line_MHz": 0.141}, "H5": {"Vzz_1e21_V_per_m2": 3.65, "asymmetry": 0.11, "isotope": "2H", "quadrupole_coupling_size_MHz": 0.252, "highest_NQR_line_MHz": 0.196}, "H6": {"Vzz_1e21_V_per_m2": 3.72, "asymmetry": 0.14, "isotope": "2H", "quadrupole_coupling_size_MHz": 0.257, "highest_NQR_line_MHz": 0.202}, "H7": {"Vzz_1e21_V_per_m2": 3.29, "asymmetry": 0.12, "isotope": "2H", "quadrupole_coupling_size_MHz": 0.227, "highest_NQR_line_MHz": 0.178}, "H8": {"Vzz_1e21_V_per_m2": 2.64, "asymmetry": 0.07, "isotope": "2H", "quadrupole_coupling_size_MHz": 0.182, "highest_NQR_line_MHz": 0.14}, "H9": {"Vzz_1e21_V_per_m2": 3.72, "asymmetry": 0.14, "isotope": "2H", "quadrupole_coupling_size_MHz": 0.257, "highest_NQR_line_MHz": 0.202}, "H10": {"Vzz_1e21_V_per_m2": 3.62, "asymmetry": 0.13, "isotope": "2H", "quadrupole_coupling_size_MHz": 0.25, "highest_NQR_line_MHz": 0.196}, "H11": {"Vzz_1e21_V_per_m2": 2.67, "asymmetry": 0.07, "isotope": "2H", "quadrupole_coupling_size_MHz": 0.184, "highest_NQR_line_MHz": 0.141}, "H12": {"Vzz_1e21_V_per_m2": 3.52, "asymmetry": 0.12, "isotope": "2H", "quadrupole_coupling_size_MHz": 0.244, "highest_NQR_line_MHz": 0.19}, "H13": {"Vzz_1e21_V_per_m2": 2.79, "asymmetry": 0.07, "isotope": "2H", "quadrupole_coupling_size_MHz": 0.193, "highest_NQR_line_MHz": 0.148}, "H14": {"Vzz_1e21_V_per_m2": 2.52, "asymmetry": 0.05, "isotope": "2H", "quadrupole_coupling_size_MHz": 0.174, "highest_NQR_line_MHz": 0.133}, "Tb": {"Vzz_1e21_V_per_m2": null}, "C1": {"Vzz_1e21_V_per_m2": 2.88, "asymmetry": 0.21}, "C2": {"Vzz_1e21_V_per_m2": 2.62, "asymmetry": 0.16}, "C3": {"Vzz_1e21_V_per_m2": 2.71, "asymmetry": 0.06}, "C4": {"Vzz_1e21_V_per_m2": 3.85, "asymmetry": 0.31}, "C5": {"Vzz_1e21_V_per_m2": 2.63, "asymmetry": 0.07}, "C6": {"Vzz_1e21_V_per_m2": 2.6, "asymmetry": 0.36}, "C7": {"Vzz_1e21_V_per_m2": 4.1, "asymmetry": 0.33}, "C8": {"Vzz_1e21_V_per_m2": 2.68, "asymmetry": 0.44}, "C9": {"Vzz_1e21_V_per_m2": 4.08, "asymmetry": 0.45}, "O1": {"Vzz_1e21_V_per_m2": -13.0, "asymmetry": 0.9, "isotope": "17O", "quadrupole_coupling_size_MHz": 8.03, "highest_NQR_line_MHz": 2.16}, "O2": {"Vzz_1e21_V_per_m2": -12.2, "asymmetry": 0.67, "isotope": "17O", "quadrupole_coupling_size_MHz": 7.57, "highest_NQR_line_MHz": 2.12}, "O3": {"Vzz_1e21_V_per_m2": -12.9, "asymmetry": 0.64, "isotope": "17O", "quadrupole_coupling_size_MHz": 7.98, "highest_NQR_line_MHz": 2.24}, "O4": {"Vzz_1e21_V_per_m2": -10.8, "asymmetry": 0.69, "isotope": "17O", "quadrupole_coupling_size_MHz": 6.71, "highest_NQR_line_MHz": 1.87}, "O5": {"Vzz_1e21_V_per_m2": -13.6, "asymmetry": 0.8, "isotope": "17O", "quadrupole_coupling_size_MHz": 8.41, "highest_NQR_line_MHz": 2.3}, "O6": {"Vzz_1e21_V_per_m2": -14.6, "asymmetry": 0.71, "isotope": "17O", "quadrupole_coupling_size_MHz": 9.06, "highest_NQR_line_MHz": 2.51}, "O7": {"Vzz_1e21_V_per_m2": -13.2, "asymmetry": 0.8, "isotope": "17O", "quadrupole_coupling_size_MHz": 8.14, "highest_NQR_line_MHz": 2.23}, "O8": {"Vzz_1e21_V_per_m2": 10.7, "asymmetry": 0.92, "isotope": "17O", "quadrupole_coupling_size_MHz": 6.61, "highest_NQR_line_MHz": 1.77}, "O9": {"Vzz_1e21_V_per_m2": -11.4, "asymmetry": 0.59, "isotope": "17O", "quadrupole_coupling_size_MHz": 7.08, "highest_NQR_line_MHz": 2.0}, "O10": {"Vzz_1e21_V_per_m2": -10.5, "asymmetry": 0.76, "isotope": "17O", "quadrupole_coupling_size_MHz": 6.52, "highest_NQR_line_MHz": 1.79}, "S1": {"Vzz_1e21_V_per_m2": -20.7, "asymmetry": 0.92, "isotope": "33S", "quadrupole_coupling_size_MHz": 34.8, "highest_NQR_line_MHz": 19.7}, "S2": {"Vzz_1e21_V_per_m2": -20.5, "asymmetry": 0.92, "isotope": "33S", "quadrupole_coupling_size_MHz": 34.4, "highest_NQR_line_MHz": 19.4}, "S3": {"Vzz_1e21_V_per_m2": -20.7, "asymmetry": 0.93, "isotope": "33S", "quadrupole_coupling_size_MHz": 34.7, "highest_NQR_line_MHz": 19.7}}}, "structure": {"cell": {"a": 8.25, "b": 8.846, "c": 11.478, "alpha": 100.05, "beta": 98.95, "gamma": 95.6}, "sites": [["N", "2i", 0.1167, 0.0453, 0.3201], ["N", "2i", 0.1125, 0.8892, 0.5888], ["N", "2i", 0.1235, 0.1394, 0.7074], ["H", "2i", -0.0028, 0.4266, 0.7307], ["H", "2i", 0.005, 0.7966, 0.9741], ["H", "2i", 0.0703, 0.2498, 0.16], ["H", "2i", 0.0793, 0.5103, 0.1378], ["H", "2i", 0.2166, 0.7396, 0.4975], ["H", "2i", 0.2034, 0.0868, 0.096], ["H", "2i", 0.2187, 0.8365, 0.8728], ["H", "2i", 0.3651, 0.2099, 0.4308], ["H", "2i", 0.3325, -0.0068, 0.038], ["H", "2i", 0.3423, 0.6518, 0.5582], ["H", "2i", 0.3569, 0.3284, 0.6777], ["H", "2i", 0.3701, 0.956, 0.8586], ["H", "2i", 0.4108, 0.4064, 0.4987], ["H", "2i", 0.436, 0.7016, 0.3311], ["Tb", "2i", 0.4731, 0.3293, 0.0838], ["C", "2i", -0.0062, 0.4052, 0.8212], ["C", "2i", 0.0292, 0.9059, 0.2771], ["C", "2i", 0.0387, 0.1434, 0.3862], ["C", "2i", 0.1686, 0.435, 0.8938], ["C", "2i", 0.189, 0.0302, 0.6409], ["C", "2i", 0.334, 0.3256, 0.4236], ["C", "2i", 0.3776, 0.3585, 0.3074], ["C", "2i", 0.4524, 0.2556, 0.7], ["C", "2i", 0.485, 0.2701, 0.8341], ["O", "2i", 0.0074, 0.8296, 0.8978], ["O", "2i", 0.2132, 0.3508, 0.9674], ["O", "2i", 0.2539, 0.5509, 0.8743], ["O", "2i", 0.27, 0.3634, 0.218], ["O", "2i", 0.2902, 0.6625, 0.4782], ["O", "2i", 0.3206, 0.0877, 0.092], ["O", "2i", 0.3399, 0.8608, 0.887], ["O", "2i", 0.4624, 0.5951, 0.1036], ["O", "2i", 0.4594, 0.1592, 0.8858], ["O", "2i", 0.4697, 0.6265, 0.6994], ["S", "2i", 0.1244, 0.3344, 0.4447], ["S", "2i", 0.129, 0.7774, 0.1881], ["S", "2i", 0.3916, 0.062, 0.6176]], "relaxed_in": "r²SCAN+rVV10", "starting_structure": "a measured one from the Crystallography Open Database"}, "ground_state": {"method": "r²SCAN+rVV10", "program": "our DFT code", "energy_above_hull_meV_per_atom": 143, "magnetic_order_without_4f_moments": "none"}, "notes_on_the_results": {"notes": ["In 10²¹ V/m², Vzz comes out as −5.68 (asymmetry 0.93) at Tb. That isn't given as a value, since the 4f electrons are frozen as a round shell, which leaves out their own gradient.", "By Löwdin's projections, N1's p orbital along the axis of Vzz holds 1.59 electrons, and the two across it 1.18 each on average; N2's p orbital along the axis of Vzz holds 1.57 electrons, and the two across it 1.20 each on average; N3's p orbital along the axis of Vzz holds 1.59 electrons, and the two across it 1.19 each on average. These counts move charge from anions to cations, so they compare only between sites with like neighbours, and to about 0.03 electron. In our tests such counts followed large changes of a gradient, but not always those of about 10%.", "Where the asymmetry is near 1, Vzz's sign and axis say little.", "The remaining notes are on the crystal's structure and ground state.", "Its volume ends 6% smaller than in the measured structure from which it began. The calculation leaves out thermal and zero-point expansion."]}, "run_times": {"this_property": ["Our DFT code, r²SCAN+rVV10 single point with electric field gradients (80 atoms, 60 k-points): 63 s on 16 vCPUs (AMD EPYC).", "Our DFT code, r²SCAN+rVV10 single point (80 atoms, 60 k-points): 93 s on 16 vCPUs (AMD EPYC).", "Together these used 42 vCPU-minutes."]}}